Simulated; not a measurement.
{"formula": "MnPd4PtAs", "space_group": "P4/mmm", "property": "plasma frequency and Fermi velocity", "method": {"name": "r²SCAN", "program": "The DFT code and BoltzTraP2 26.3.1", "known_error": "In our tests on 28 metals, its plasma frequencies missed the measured ones by 13% in the median and were mostly too high, most of all in the magnets Fe and FeSn, at 1.7 and 2.6 times the measured."}, "notes": ["BoltzTraP2 interpolated the bands from 450 irreducible k-points. The sums over the Fermi surface are at 300 K, without spin–orbit coupling. The plasma frequency is Drude's, unscreened. All electrons are taken to have one mean free path λ, which isn't calculated. Correlations that make electrons heavier are left out.", "These are the figures of the magnetic order that is given, and can change much with that order.", "The remaining notes are on the crystal's structure and ground state.", "r²SCAN can give a metal moments that are too large, or that the real one lacks, and can choose the wrong order."], "structure": {"cell": {"a": 3.953, "c": 6.989}, "sites": [["Mn", "1a", 0, 0, 0], ["Pd", "4i", 0, 0.5, 0.2824], ["Pt", "1c", 0.5, 0.5, 0], ["As", "1d", 0.5, 0.5, 0.5]], "relaxed_in": "r²SCAN", "starting_structure": "a calculated one from the Open Quantum Materials Database"}, "values": {"plasma_frequency_eV": 4.67, "rms_fermi_velocity_1e5_m_per_s": 7.14, "resistivity_times_mean_free_path_1e-16_ohm_m2": 16.8, "lowest_plasma_frequency_eV": 4.42, "highest_plasma_frequency_eV": 5.15, "resistivity_times_mean_free_path_along_best_axis_1e-16_ohm_m2": 13.7, "resistivity_times_mean_free_path_along_worst_axis_1e-16_ohm_m2": 18.9, "spin_polarisation_of_current_percent": 40}, "ground_state": {"method": "r²SCAN", "program": "dft", "energy_above_hull_meV_per_atom": 0, "magnetic_order": "ferromagnetic"}, "notes_on_the_results": {"notes": ["The plasma frequency is 4.42 eV in the ab plane and 5.15 along c, with a root mean square of 4.67.", "The resistivity times λ is 18.9 × 10⁻¹⁶ Ω m² in the ab plane and 13.7 along c, with a harmonic mean of 16.8.", "The mean plasma frequency is 3.92 eV for the majority spin and 2.55 eV for the minority spin, which add in squares. In these sums the two spins have 0.18 and 0.08 states per eV and atom, with root-mean-square velocities of 7.17 and 7.06 × 10⁵ m/s. With one relaxation time, the current's spin polarisation is 40%, in favour of the majority spin."]}, "run_times": {"this_property": ["r²SCAN single point with band energies, 5 runs (7 atoms, 800 k-points, spin-polarised): from 9 s (bands at 75 k-points) to 23 s (bands at 320 k-points) on 16 vCPUs (AMD EPYC), summing to 86 s.", "BoltzTraP2, band interpolation and Boltzmann transport, 3 runs (7 atoms, 10 bands): from 13 s (75 irreducible k-points) to 16 s (450 irreducible k-points) on 4 vCPUs (AMD EPYC), summing to 42 s.", "Together these used 26 vCPU-minutes."]}}